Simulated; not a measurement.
{"series": "Capture at the levels of Tc_Al in wurtzite AlN", "what_changes": "the charge", "about": "These values are gathered from the members' own records, and the series may have further members that aren't given here. A pair of members is compared in the methods that have both. The methods disagree on it if two put it in opposite orders, each by more than any stated margin, and it's otherwise too close to tell if one is within that margin. Signs are counted likewise. A percentage is null where the mean size is within the margin. Agreement between methods doesn't show that they're right.", "quantities": [{"quantity": "the level above the valence band, in eV", "methods_and_checks": ["DFT, in supercells of 120 to 224 sites, with the screened hybrid HSE06, r²SCAN with 1/ε∞ of exact exchange (DD-r²SCAN), the middle-range hybrid HISS and plain r²SCAN. Each has its own band edges and its own curves, along the line between the two charges' minima. A small v is a vacancy. HSE06's levels passed their lab check, missing 55 measured ones, mostly in Si, Ge and GaN, by 0.13 eV on average (10% of the gap), while HISS's and r²SCAN's failed it. HSE06's differences within a host missed by 0.14 eV, nearly their own mean size, its only three in oxides were about 0.4 eV too shallow, and no gate oxide or silicon nitride was checked."], "members": [{"member": "(+2/+1)", "HSE06": 1.86, "DD-r²SCAN": 2.38, "HISS": 2.13, "r²SCAN": 1.51}, {"member": "(+1/0)", "HSE06": 2.84, "DD-r²SCAN": 3.36, "HISS": 3.2, "r²SCAN": 2.41}, {"member": "(-1/-2)", "HSE06": 5.14, "DD-r²SCAN": 5.82, "HISS": 5.8, "r²SCAN": 4.57}], "agreement": {"margin": 0.03, "all methods": {"on_each_member's_sign": {"agree": 3, "disagree": 0}, "on_each_pair's_order": {"agree": 3, "disagree": 0}}, "DD-r²SCAN against HSE06": {"on_each_member's_sign": {"agree": 3, "disagree": 0}, "on_each_pair's_order": {"agree": 3, "disagree": 0}, "mean_difference": 0.573, "mean_absolute_difference_as_percent_of_the_mean_size": 17.5, "mean_absolute_difference_in_changes_between_members_as_percent_of_their_mean_size": 4.9}, "HISS against HSE06": {"on_each_member's_sign": {"agree": 3, "disagree": 0}, "on_each_pair's_order": {"agree": 3, "disagree": 0}, "mean_difference": 0.43, "mean_absolute_difference_as_percent_of_the_mean_size": 13.1, "mean_absolute_difference_in_changes_between_members_as_percent_of_their_mean_size": 11.9}, "r²SCAN against HSE06": {"on_each_member's_sign": {"agree": 3, "disagree": 0}, "on_each_pair's_order": {"agree": 3, "disagree": 0}, "mean_difference": -0.45, "mean_absolute_difference_as_percent_of_the_mean_size": 13.7, "mean_absolute_difference_in_changes_between_members_as_percent_of_their_mean_size": 6.7}}}, {"quantity": "the mean of the two charges' relaxation energies, in eV", "methods_and_checks": ["DFT, in supercells of 120 to 224 sites, with the screened hybrid HSE06, r²SCAN with 1/ε∞ of exact exchange (DD-r²SCAN), the middle-range hybrid HISS and plain r²SCAN. Each has its own band edges and its own curves, along the line between the two charges' minima. A small v is a vacancy. These missed their lab check: 20 in HSE06, mostly in GaN, were too large by 0.17 eV on average (53% of their mean), as an offset and not a factor, though changes within a host were good to 28%."], "members": [{"member": "(+2/+1)", "HSE06": 0.7, "DD-r²SCAN": 0.73, "HISS": 0.76, "r²SCAN": 0.66}, {"member": "(+1/0)", "HSE06": 0.68, "DD-r²SCAN": 0.71, "HISS": 0.74, "r²SCAN": 0.66}, {"member": "(-1/-2)", "HSE06": 0.75, "DD-r²SCAN": 0.81, "HISS": 0.77, "r²SCAN": 0.78}], "agreement": {"margin": 0.03, "all methods": {"on_each_member's_sign": {"agree": 3, "disagree": 0}, "on_each_pair's_order": {"agree": 0, "disagree": 0, "too_close_to_tell": 3}}, "DD-r²SCAN against HSE06": {"on_each_member's_sign": {"agree": 3, "disagree": 0}, "on_each_pair's_order": {"disagree": 0}, "mean_difference": 0.04, "mean_absolute_difference_as_percent_of_the_mean_size": 5.6, "mean_absolute_difference_in_changes_between_members_as_percent_of_their_mean_size": 42.9}, "HISS against HSE06": {"on_each_member's_sign": {"agree": 3, "disagree": 0}, "on_each_pair's_order": {"agree": 0, "disagree": 0, "too_close_to_tell": 3}, "mean_difference": 0.0467, "mean_absolute_difference_as_percent_of_the_mean_size": 6.6, "mean_absolute_difference_in_changes_between_members_as_percent_of_their_mean_size": 57.1}, "r²SCAN against HSE06": {"on_each_member's_sign": {"agree": 3, "disagree": 0}, "on_each_pair's_order": {"disagree": 0}, "mean_difference": -0.01, "mean_absolute_difference_as_percent_of_the_mean_size": 4.2, "mean_absolute_difference_in_changes_between_members_as_percent_of_their_mean_size": 100.0}}}, {"quantity": "the classical barrier to capturing an electron, in eV, where the level is in the gap and the curves give one under 2.5", "methods_and_checks": ["DFT, in supercells of 120 to 224 sites, with the screened hybrid HSE06, r²SCAN with 1/ε∞ of exact exchange (DD-r²SCAN), the middle-range hybrid HISS and plain r²SCAN. Each has its own band edges and its own curves, along the line between the two charges' minima. A small v is a vacancy. These missed their lab check: half of 16 in HSE06 were 0.12 to 2.3 eV where the measured activation energy is under 0.09, so a high one doesn't show that the real capture is slow."], "members": [{"member": "(+2/+1)", "note": "HSE06's is over 2.5."}, {"member": "(+1/0)"}, {"member": "(-1/-2)", "HSE06": 0.02, "DD-r²SCAN": 0.01, "HISS": 0.01, "r²SCAN": 0.06}]}, {"quantity": "the classical barrier to capturing a hole, in eV, where the level is in the gap and the curves give one under 2.5", "methods_and_checks": ["DFT, in supercells of 120 to 224 sites, with the screened hybrid HSE06, r²SCAN with 1/ε∞ of exact exchange (DD-r²SCAN), the middle-range hybrid HISS and plain r²SCAN. Each has its own band edges and its own curves, along the line between the two charges' minima. A small v is a vacancy. These missed their lab check: half of 16 in HSE06 were 0.12 to 2.3 eV where the measured activation energy is under 0.09, so a high one doesn't show that the real capture is slow."], "members": [{"member": "(+2/+1)"}, {"member": "(+1/0)", "note": "HSE06's, DD-r²SCAN's, HISS's and r²SCAN's rest on an extended curve."}, {"member": "(-1/-2)", "note": "HSE06's is over 2.5."}]}]}